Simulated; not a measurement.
{"formula": "ScPt", "space_group": "Pnma", "property": "relaxed structure and formation energy", "method": {"name": "r²SCAN", "program": "our DFT code", "known_error": "On alloys and other crystals with few anions or none in our tests, it missed measured formation enthalpies by 0.05 eV per atom and volumes by 1.5% on average. Its competing phases and elements may have used any of our builds. Put on one zero, their energies agreed within 0.13 meV per atom in nine of ten, but about one magnetic run in fifty ended in another state."}, "notes": ["A learned potential took the relaxation's first steps, and DFT finished it. No distortion of lower symmetry was looked for, except any that an order of spins or orbitals brings, so the crystal may be unstable against one.", "The values with spin–orbit coupling rest on a further run, with no atom moved. All the others leave it out. In our tests on six compounds, our DFT code and VASP differed by 0.01 eV per atom on average in the coupling's effect on the formation energy.", "The hull is built from a list of measured and predicted phases of these elements, in the same method. Most of those were relaxed by a learned potential and then loosely by DFT, which in a few left the potential's cell as it was.", "In our tests the cohesive energies of 22 transition metals missed by 0.4 eV per atom on average, and a compound carries its elements' errors in proportion.", "The states at the Fermi level are averaged over about 0.1 eV.", "The formation energy is relative to hcp Sc (ferromagnetic in r²SCAN, unlike the real metal; the moments lower that metal by about 40 meV per Sc atom) and fcc Pt."], "structure": {"cell": {"a": 6.362, "b": 4.421, "c": 5.263}, "sites": [["Sc", "4c", 0.1814, 0.25, 0.1454], ["Pt", "4c", 0.0418, 0.25, 0.6623]], "relaxed_in": "r²SCAN", "before_relaxation": {"source": "a calculated one from the Alexandria database", "space_group": "Pnma", "cell": {"a": 6.409, "b": 4.443, "c": 5.283}, "sites": [["Sc", "4c", 0.1818, 0.25, 0.1452], ["Pt", "4c", 0.042, 0.25, 0.6622]]}}, "values": {"formation_energy_eV_per_atom": -1.306, "energy_above_hull_meV_per_atom": 14, "cohesive_energy_eV_per_atom": 6.16, "band_gap_eV": 0.0, "states_at_fermi_level_per_eV_per_atom": 0.56, "unenhanced_sommerfeld_coefficient_mJ_per_K2_per_mol_of_atoms": 1.31, "density_g_per_cm3": 10.77, "volume_Å3_per_atom": 18.51, "magnetic_order": "none", "formation_energy_with_spin_orbit_eV_per_atom": -1.279, "band_gap_with_spin_orbit_eV": 0.0, "states_at_fermi_level_with_spin_orbit_per_eV_per_atom": 0.58, "dimensions_of_bonding": 3, "is_polar": false, "nearest_neighbours_Å": {"Sc–Pt": 2.69}, "neighbours": {"Sc": "7 Pt at 2.69 to 2.86 Å and 8 Sc (2 at 3.37, 2 at 3.54 and 4 at 3.55 Å)", "Pt": "7 Sc at 2.69 to 2.86 Å and 2 Pt at 2.84 Å"}, "lowest_mixture_of_other_formulas": [{"formula": "Sc6Pt5", "space_group": "Immm", "share_of_atoms": 0.611, "formation_energy_eV_per_atom": -1.22, "structure_is_from": "Alexandria"}, {"formula": "Sc3Pt4", "space_group": "R-3", "share_of_atoms": 0.389, "formation_energy_eV_per_atom": -1.272, "structure_is_by_analogy": true}], "energy_above_that_mixture_meV_per_atom": -65}, "measured": ["Measured on PtSc (CsCl type, Pm-3m): Sommerfeld coefficient 1.32 mJ/(K²·mol of atoms).", "Measured on PtSc (CsCl type, Pm-3m): band gap 0 eV (a metal, no gap).", "Measured on PtSc (Pm-3m): formation enthalpy -209.6 kJ/mol.", "Measured on ScPt (phase not stated): formation enthalpy -209.6 kJ/mol (298 K, high temperature calorimetry).", "Measured on ScPt (Pm-3m): volume 17.48 Å³/atom (diffraction).", "Measured on ScPt (Pm-3m): volume 17.45 Å³/atom (diffraction)."], "notes_on_the_results": {"notes": ["The crystal lies 14 meV per atom above another structure of this formula, one from OQMD in space group Cmcm. That structure has a formation energy of −1.320 eV per atom and 18.1 Å³ per atom, and is listed with 8 atoms in its primitive cell. On its own mesh of k-points, that structure's gap is zero in r²SCAN.", "Another structure of this formula, a measured one (COD 1523662) in space group Pm-3m, lies 2 meV per atom above the crystal, which counts as a tie, and its volume is about 4% smaller.", "The relaxed crystal is itself among the listed phases, one built by analogy with a form of LuPt.", "No lower state came from starting with parallel spins."]}, "run_times": {"relaxation_and_ground_state": ["The learned potential PET-MAD, first guess at the structure, which DFT may not use (8 atoms): 12 s on 4 vCPUs (AMD EPYC).", "Our DFT code, r²SCAN single point, 5 runs (8 atoms): from 8 s (240 k-points, light settings) to 17 s (588 k-points) on 4 vCPUs (AMD EPYC), summing to 64 s.", "Our DFT code, r²SCAN relaxation (8 atoms, 240 k-points, 6 steps): 10 s on 16 vCPUs (AMD EPYC).", "Our DFT code, r²SCAN single point with band energies (8 atoms, 300 k-points, bands at 270 k-points): 9 s on 16 vCPUs (AMD EPYC).", "Our DFT code, r²SCAN single point with density of states (8 atoms, 180 k-points, 1,440-point k-mesh for the density of states): 8 s on 16 vCPUs (AMD EPYC).", "Our DFT code, r²SCAN+SOC single point with density of states (8 atoms, 180 k-points, 1,440-point k-mesh for the density of states): 27 s on 16 vCPUs (AMD EPYC).", "Together these used 19 vCPU-minutes."]}}